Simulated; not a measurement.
{"formula": "CuCdAlTe3", "space_group": "Cm", "property": "doping limits", "method": {"name": "r²SCAN+rVV10 supercells of the charged native defects, at one k-point, corrected for their size, and set against HSE06's band edges", "program": "VASP 6.6.1, with our DFT code for the band edges and the permittivity, and pydefect 0.10.1 for the correction", "known_error": "Where two crystals' limits differed by 0.75 eV or more, the one with the lower value had reached the higher measured carrier density in 26 of 26 p-type pairs, mostly against three oxides, and 36 of 47 n-type ones, and in wide gaps the limits can be too hopeful by 0.7 eV or more."}, "notes": ["The limits are from vacancies of Cu, Cd, Al and Te; interstitial Cu, Cd, Al and Te; the antisites Te on Cu, Te on Cd, Te on Al, Cu on Te, Cd on Te, Cd on Cu, Al on Te, Al on Cu, Al on Cd, Cu on Cd, Cu on Al and Cd on Al. Net charges are in brackets, with any spin. With its electrons paired, each is taken at its usual charges, or, if it has none, at growing charges of both signs, up to one that is too great for it, and beyond 4 only as far as its ions' full charges lead. Unpaired electrons are tried where one of those states has a level for them. A listed state needn't be the defect's stable one anywhere in the gap, and at a high charge may include carriers that the host traps beside it. The supercell has 48 atoms, and its images lie 10.7 Å apart. There, at one mean-value k-point, away from Γ, VASP relaxed 136 defect structures with PBEsol, and then, with r²SCAN+rVV10, each defect's best at each charge that it held. A relaxation stops, often at its first step in the second functional, once it is predicted to gain under 4 meV more in the first or 8 meV in the second, and that gain is counted. One that runs out of steps may have up to 50 meV left. The size correction (after Kumagai and Oba) uses a static permittivity of 10.5 to 10.7 by axis.", "A limit is the Fermi level at which the first of these native defects costs nothing, and says nothing of whether a dopant dissolves or is shallow.", "The remaining notes are on the crystal's structure and ground state.", "r²SCAN+rVV10 puts Cu's and Ag's filled d levels too high, so such a compound's gap is typically 0.6 to 1.1 eV too narrow, and can close."], "caution": "Some of these results are doubtful; see the notes after them.", "values": {"host_band_gap_eV": 1.51, "p_type_limit_above_valence_band_eV": -0.1, "n_type_limit_below_conduction_band_eV": 0.81, "growth_for_these_limits": "the best for each doping"}, "structure": {"cell": {"a": 14.451, "b": 4.342, "c": 6.21, "beta": 115.33}, "sites": [["Cu", "2a", 0, 0, 0], ["Cd", "2a", 0.3326, 0, 0.3168], ["Al", "2a", 0.6598, 0, 0.6341], ["Te", "2a", 0.1513, 0, 0.8802], ["Te", "2a", 0.5046, 0, 0.2199], ["Te", "2a", 0.8347, 0, 0.606]], "relaxed_in": "r²SCAN+rVV10", "starting_structure": "a calculated one, made by putting other elements into a structure from the Materials Project or the Crystallography Open Database and relaxing it with the learned potential PET-OMat"}, "ground_state": {"method": "r²SCAN+rVV10", "program": "our DFT code", "energy_above_hull_meV_per_atom": 16, "magnetic_order": "none"}, "repeats": [{"of": "the study of doping limits", "report": ["With r²SCAN+rVV10, our DFT code recomputed the defects that set a limit in VASP, or come within 0.15 eV of that, on VASP's structures, with its own PAW files and elemental energies. The conditions of growth, the permittivity and HSE06's shift of the band edges weren't recomputed. Our DFT code's orbitals weren't examined, so VASP's runs decide which states count, and which of them move with a band edge. VASP's values are in brackets. Counted from its band edge into the gap, the p-type limit is −0.05 eV (−0.10) and the n-type limit is 0.79 eV (0.81)."], "run_times": {"this_calculation": ["Our DFT code, r²SCAN+rVV10 single point, 6 runs (1 k-point): from 28 s (47 atoms, charged cell) to 35 s (48 atoms, charged cell) on 4 vCPUs (AMD EPYC), summing to 3.3 min.", "pydefect, finite-size charge corrections, 5 runs: 2 s each on 4 vCPUs (Intel Xeon), summing to 10 s.", "Our DFT code, r²SCAN+rVV10 single point with band energies (6 atoms, 135 k-points, bands at 4 k-points): 15 s on 4 vCPUs (AMD EPYC).", "Together these used 15 vCPU-minutes."]}}], "notes_on_the_results": {"notes": ["Aligned by the mean electrostatic potential, HSE06's valence-band top lies 0.43 eV below r²SCAN+rVV10's, and its conduction-band bottom 0.10 eV above r²SCAN+rVV10's, whose gap is 0.98 eV with the supercell's settings. These values leave out spin–orbit coupling, which narrows the ground state's gap by 0.10 eV. The chemical potentials are bounded by the crystal's competing phases, calculated in our DFT code with r²SCAN+rVV10 at 0 K. Any lower form of its own formula is ignored. These energies put the crystal 16 meV per atom above its competing phases of other formulas, which is within the functional's error, so it is taken as level with them, which narrows the chemical potentials' range or fixes them.", "p-type limit: −0.10 eV, counted from the valence-band top into the gap, and so inside the band. Only with the Fermi level there would Cd on Cu (+) cost nothing. By HSE06's edges that is too near the edge to tell whether p-type doping is hindered. This is with chemical potentials, counted from the elements at 0 K, of −0.14 eV for Cu, −1.03 eV for Cd, −1.45 eV for Al and 0.00 eV for Te, in equilibrium with elemental Te, solid CdTe from the Materials Project, solid CuAlTe₂ from the Materials Project and solid CuTe from the Materials Project.", "In that growth, with the Fermi level at the valence-band top, the formation energies, in the order in which the donors would pin it, are 0.10 eV for Cd on Cu (+), 0.19 eV for Al on Cd (+), 0.62 eV for Al on Cu (2+), 0.67 eV for interstitial Cu (+), 1.52 eV for interstitial Cd (2+), 1.58 eV for Te on Cd (2+), 2.65 eV for Te on Cu (3+), 2.80 eV for interstitial Al (3+), 2.34 eV for Te on Cu (2+, spin 1/2), 1.19 eV for Te on Al (+), 2.52 eV for interstitial Al (2+, spin 1/2), 1.42 eV for Te on Cd (+, spin 1/2), 2.85 eV for the Te vacancy (2+), 1.64 eV for Te on Cu (+), 3.41 eV for Cd on Te (2+), 5.28 eV for Al on Te (3+), 2.02 eV for Al on Cu (+, spin 1/2), 2.25 eV for interstitial Cd (+, spin 1/2), 3.22 eV for Cu on Te (+), 3.51 eV for the Te vacancy (+, spin 1/2), 3.53 eV for Cd on Te (+, spin 1/2) and 4.40 eV for Al on Te (+). Where a defect costs more at a greater charge, by these energies it never takes that charge with the Fermi level in the gap. Cd on Cu (+) has 4 Te at 2.77 to 2.83 Å, where Cu had 4 Te at 2.55 to 2.59 Å.", "n-type limit: 0.81 eV, counted from the conduction-band bottom into the gap. With the Fermi level there, Cu on Cd (−) costs nothing. This is with chemical potentials, counted from the elements at 0 K, of 0.00 eV for Cu, −0.70 eV for Cd, −0.92 eV for Al and −0.34 eV for Te, in equilibrium with elemental Cu, solid CdTe from the Materials Project, solid CuAlTe₂ from the Materials Project and solid CdAl₂Te₄ from the Materials Project.", "In that growth, with the Fermi level at the conduction-band bottom, the formation energies, in the order in which the acceptors would pin it, are −0.81 eV for Cu on Cd (−), −0.77 eV for the Cu vacancy (−), −0.76 eV for Cd on Al (−), −1.13 eV for Cu on Al (2−), −1.02 eV for the Cd vacancy (2−), −0.31 eV for Cu on Al (−, spin 1/2), −0.78 eV for the Al vacancy (3−), −0.29 eV for the Al vacancy (2−, spin 1/2), −0.06 eV for the Cd vacancy (−, spin 1/2), 2.29 eV for the Te vacancy (3−, spin 1/2), 1.55 eV for the Te vacancy (2−), 3.13 eV for Cu on Te (4−, spin 1/2), 3.38 eV for Cd on Te (4−), 2.54 eV for Cu on Te (3−), 2.80 eV for Al on Te (3−), 3.34 eV for Cd on Te (3−, spin 1/2), 2.45 eV for Cu on Te (2−, spin 1/2), 2.66 eV for Al on Te (2−, spin 1/2), 2.69 eV for interstitial Te (2−), 2.74 eV for Cd on Te (2−), 2.07 eV for the Te vacancy (−, spin 1/2), 2.36 eV for Cu on Te (−), 2.71 eV for interstitial Te (−, spin 1/2), 2.84 eV for Cd on Te (−, spin 1/2) and 2.97 eV for Al on Te (−). Where a defect costs more at a greater charge, by these energies it never takes that charge with the Fermi level in the gap. Cu on Cd (−) has 4 Te at 2.59 Å, where Cd had 4 Te at 2.80 to 2.85 Å.", "Te on Cd (4+), Te on Cd (3+), Te on Al (3+), Te on Al (2+), Cu on Te (3+), Cu on Te (2+), Cd on Te (4+), Cd on Te (3+), Al on Te (5+), Al on Te (2+) and Al on Te (4+) are left out, since each doesn't hold that charge here, and takes electrons from the valence band or from distant atoms. Whether a defect holds a charge was tested only in PBEsol or r²SCAN, so a state that is left out might be held with the Fermi level between r²SCAN's band edge and HSE06's. The p-type limit lies beyond r²SCAN's own band edge, so such a state could pin the Fermi level sooner. A hole or an electron in a wide orbital that is made of a band's own states is taken to move with that band's edge from r²SCAN to HSE06. The formation energies above include that change, which is 0.43 eV for Te on Cu (2+, spin 1/2)."]}, "run_times": {"this_property": ["Our DFT code, r²SCAN single point, 2 runs (6 atoms): 11 s (48 k-points) and 22 s (243 k-points) on 4 vCPUs (AMD EPYC).", "Our DFT code, r²SCAN single point with band energies, 3 runs (6 atoms): from 10 s (48 k-points, bands at 5 k-points) to 23 s (48 k-points, bands at 110 k-points) on 4 vCPUs (AMD EPYC), summing to 46 s.", "Our DFT code, HSE06 single point with band energies (6 atoms, 72 k-points, bands at 1 k-point): 59 s on 16 vCPUs (AMD EPYC).", "Our DFT code, r²SCAN DFPT Γ-point phonons, permittivity and Born charges with their ground state (6 atoms, 135 k-points, further k-points of its own for the field's response): 52 s on 16 vCPUs (AMD EPYC).", "pydefect, finite-size charge corrections, 184 runs: 2 to 5 s each on 4 vCPUs, summing to 7.2 min.", "Its runs, timed or not, include those on the perfect crystal, and any on an element, but not those behind its hull of competing phases."]}}